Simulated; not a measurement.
{"formula": "Li2Mg3GeSi", "space_group": "R3m", "property": "refractive index and optical absorption", "method": {"name": "r²SCAN by independent particles, moved to HSE06's gap, without excitons, local fields, phonons or spin–orbit coupling", "program": "dft", "known_error": "In our tests on 54 crystals with direct gaps over 1.2 eV, it missed the refractive index measured below the gap by 3% on average, while Abbe numbers were about a quarter too high, and absorption near the edge was often only half the measured."}, "notes": ["Coordinates of k are in the reciprocal axes of the conventional cell."], "caution": "Some of these results are doubtful; see the notes after them.", "values": {"refractive_index_at_long_wavelengths": 3.77, "electronic_permittivity": 14.2, "refractive_index_at_589_nm": 4.76, "refractive_index_at_589_nm_by_polarisation": {"across c": 4.82, "along c": 4.64}, "birefringence_at_long_wavelengths": 0.067, "birefringence_at_589_nm": 0.184, "abbe_number": null, "onset_of_direct_absorption_at_1_per_μm_eV": 1.29, "onset_above_band_gap_eV": 0.92, "onset_of_direct_absorption_at_10_per_μm_eV": 2.04, "direct_absorption_at_589_nm_per_μm": 11, "efficiency_of_an_ideal_solar_cell_0.5_μm_thick_by_direct_absorption_percent": 4.1}, "structure": {"cell": {"a": 4.494, "c": 22.138}, "sites": [["Li", "3a", 0, 0, 0], ["Li", "3a", 0, 0, 0.3774], ["Mg", "3a", 0, 0, 0.1195], ["Mg", "3a", 0, 0, 0.6167], ["Mg", "3a", 0, 0, 0.8622], ["Ge", "3a", 0, 0, 0.2453], ["Si", "3a", 0, 0, 0.7397]], "relaxed_in": "r²SCAN", "starting_structure": "a calculated one, made by putting other elements into a structure from the Materials Project or the Crystallography Open Database and relaxing it with the learned potential PET-OMat"}, "ground_state": {"method": "r²SCAN", "program": "dft", "energy_above_hull_meV_per_atom": 13, "magnetic_order": "none"}, "notes_on_the_results": {"notes": ["Every transition is moved up by 0.14 eV, which makes the least direct gap 1.13 eV, as in HSE06. The band gap in HSE06 is 0.37 eV, and without phonons nothing is absorbed between the two.", "The transition across r²SCAN's least direct gap, at the zone-boundary point k = (0, 0.5, 1), is weak: its Kane energy 2|p|²/m is 0.31 eV, as a mean over polarisations (0.20 across c and 0.55 along c). That is summed over the 2 transitions within about 0.03 eV of the lowest. The first transition at that point whose mean Kane energy is 1 eV or more lies 0.70 eV higher.", "The polarisations' onsets lie close together: their spread, from where one reaches 1 per μm to where all do, is 0.05 eV.", "Up to 8 eV, the mean ε₂, smoothed by 0.1 eV, has a peak of 46 at 3.0 eV.", "Light of 589 nm lies above the direct gap, so the index there is the real part of a complex one, which we haven't tested and which can change fast with the wavelength. The mean index rises by 1.0695 from 656 to 486 nm, for an Abbe number of 3.5, which doesn't count, since the crystal absorbs at or near those wavelengths.", "Sunlight (AM1.5G) offers 67.3 mA/cm² above the band gap of 0.37 eV, of which a film 500 nm thick on a mirror, with no reflection at its front, absorbs 37.8 by direct transitions. With only the radiative loss of a perfect absorber with that gap, a film's efficiency would be 4.1%. With so indirect a gap a real film also absorbs with a phonon's help, as silicon does, and could be far more efficient.", "The onsets share the error of HSE06's gap. In our tests on 27 semiconductors to which it gave under 1 eV, HSE06 missed the measured gap by 0.2 eV on average.", "The remaining notes are on the crystal's structure and ground state.", "In r²SCAN, a gap as narrow as this crystal's is often half the real one, or less."]}, "run_times": {"this_property": ["HSE06 single point with band energies (7 atoms, 108 k-points, bands at 3 k-points): 91 s on 16 vCPUs (Intel Xeon).", "r²SCAN single point with independent-particle optics (7 atoms, 256 k-points, 54 bands, k·p interpolation between the k-points): 50 s on 4 vCPUs (Intel Xeon).", "r²SCAN single point with independent-particle optics (7 atoms, 256 k-points, 1 k-point for the optics, 11 empty bands): 17 s on 4 vCPUs (Intel Xeon).", "Together these used 29 vCPU-minutes."]}}